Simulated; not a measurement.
{"material": "amorphous SiO₂/largely crystalline HfO₂ with an oxide layer of 75% Ta and 25% Dy", "family": "dipole layers between amorphous silica and largely crystalline hafnia", "design": {"dopant": "Dy", "codopant": "Ta", "share": 75}, "added_cations_1e14_per_cm2": {"Dy": 1.81, "Ta": 5.44}, "method": "Learned potentials made this structure. NEP89 quenched the two films, and PET-MAD relaxed them, and then, with every mass set to 25 u, melted the middle of the stack at 5000 K, held it at 3200 K for 4.5 ps, cooled it to 1400 K in 9 ps and then to 100 K, and relaxed it. r²SCAN in our DFT code at 500 eV (PAW, Γ point, dipole correction) then relaxed it for up to 12 steps, towards 0.12 eV/Å. Atoms tagged 0 stayed where the potentials put them, and those tagged 2 moved as one body. The undoped stacks' and crystalline oxides' values were calculated beforehand in our DFT code, with the same PAW files. A threshold shift is the vacuum step of a blank, which is the same stack with a layer of HfO₂, less this stack's. The learned potential is poor for open 4f shells, so it melted Y in place of Dy, and only the DFT relaxation tells the two apart. There Dy is trivalent, with its 4f electrons held in the core, so their levels are left out of the gap.", "check_against_measurements": "This method missed its check: for six elements, differences between mean shifts were 0.32 V off, where 0.25 was allowed and predicting no change gives 0.44. That supports a large change's direction, and not its size. The other quantities are unchecked. Measured with Dy alone, in other stacks: about −0.25 V from a 1 nm cap, of which an unknown share reached the interface (Van Elshocht et al., Journal of Vacuum Science and Technology B 27, 209, 2009).", "limits": "There is no silicon channel, gate metal or fixed charge, and the layer was put at the interface by hand. The potentials have no explicit long-range electrostatics. PET-MAD's energies favour large dipoles more than r²SCAN's do, so it probably exaggerates differences between layers. The slab's free faces can set its gap. The melt's height is fixed by an assumed volume for each oxide, which the added thickness mostly repeats.", "note": "This is one small glass. Its step scatters from glass to glass by 0.6 to 1.2 V, depending on the layer, so only the mean of many is a prediction. A state's shares are as our DFT code divides it among the atoms, and another division would give other shares.", "caution": "Some of these results are doubtful; see the notes after them.", "zero_of_the_shifts": "The blank only adds HfO₂ to HfO₂, which should shift nothing, yet its vacuum step lies 0.26 ± 0.05 V from that of the stack with no layer, for an unknown cause. So the zero of these shifts is unsure by about that much, and those from the blank were mostly more negative than the measured ones. This layer's mean shift is negative from the blank and positive from the stack with no layer, so the calculation doesn't show which way it moves a threshold.", "threshold_shift_of_all_cells_V": {"mean": -0.129, "standard_error": 0.079, "cells": 127, "mean_from_the_stack_with_no_layer": 0.136}, "r2SCAN": {"vacuum_step_hafnia_less_silica_eV": -3.381, "slab_gap_eV": 1.883, "highest_filled_state_shares": {"O": 0.95, "Si": 0.03, "Hf": 0.0, "Ta": 0.0, "Dy": 0.02}, "lowest_empty_state_shares": {"O": 0.34, "Si": 0.0, "Hf": 0.12, "Ta": 0.54, "Dy": 0.0}, "threshold_shift_V": 2.465, "largest_force_left_eV_per_angstrom": 0.799, "dopants": {"Dy": {"effective_coordination_number": 4.02, "oxygen_bond_angstrom": 2.18, "share_of_its_oxygens_on_Si": 0.78, "share_of_its_oxygens_on_Hf": 0.0}, "Ta": {"effective_coordination_number": 4.7, "oxygen_bond_angstrom": 1.921, "share_of_its_oxygens_on_Si": 0.16, "share_of_its_oxygens_on_Hf": 0.64}}, "Si_O_Si_bridges": 42, "oxygens_on_one_Si": 12, "O_O_bonds": 0}, "structure_from_the_learned_potentials": {"cell_angstrom": [10.5, 10.5, 30.0], "elements": "O O O O O O O O O O Si O O Si O Si O Si Si Si O O Si O Si Si O O O O O O O O O Si Si Si Si O O O O Si Si Si Si O O O O O O Si O Si Si Si O Si Si O O O Si O O O O O O O O O Hf O O Hf O O O O Hf Hf O Hf Hf O O O O O O O Hf Hf Hf O O O Hf O O O O Hf O O O O O Hf Hf O O O O Hf O O O Hf Hf O O Hf Hf O O O Hf O Hf O O Hf Hf O Hf O Hf O O O O O Ta O Ta O Dy O O O Dy O O Ta O O O Ta O Ta Ta O O O O O", "tags": "11111101011001100110110011000111111010000000110010101101010001010100000021221212222211112112111112211221111222121222221121212211222221111121221111111111111111111111111111", "positions_angstrom": [[1.795, 4.73, 10.869], [3.201, 2.849, 14.203], [9.018, 9.368, 10.757], [0.47, 0.162, 10.916], [10.115, 3.324, 10.849], [10.132, 1.948, 17.465], [4.453, 9.65, 6.901], [0.232, 1.375, 15.083], [8.537, 1.467, 6.452], [0.841, 8.42, 12.191], [3.238, 5.047, 11.511], [7.376, 3.233, 5.139], [0.946, 4.693, 7.141], [3.356, 2.474, 12.61], [5.581, 0.009, 10.626], [6.876, 3.673, 9.062], [5.668, 2.308, 6.664], [4.789, 10.277, 11.991], [2.223, 8.952, 12.867], [7.638, 4.477, 6.18], [7.342, 4.588, 10.267], [6.976, 2.08, 9.537], [7.037, 1.801, 5.924], [3.736, 7.984, 8.96], [1.247, 0.145, 14.983], [10.023, 10.15, 9.671], [4.227, 7.091, 6.553], [0.634, 2.072, 6.732], [2.06, 8.692, 7.034], [4.325, 1.171, 12.621], [4.105, 3.718, 11.874], [4.082, 5.972, 10.543], [8.037, 5.548, 15.934], [1.777, 10.387, 13.489], [4.132, 5.819, 15.298], [10.15, 5.696, 7.165], [10.171, 9.621, 11.949], [1.544, 3.213, 7.47], [5.978, 0.838, 9.311], [6.539, 0.26, 5.547], [0.088, 8.867, 8.866], [5.784, 6.479, 8.53], [7.687, 3.846, 7.678], [4.573, 2.698, 7.79], [6.222, 7.882, 12.416], [4.881, 7.082, 9.723], [0.469, 8.68, 7.284], [9.09, 5.178, 6.039], [5.87, 7.78, 10.83], [5.279, 3.87, 8.705], [5.125, 7.029, 13.246], [10.352, 9.984, 6.509], [2.0, 2.289, 11.736], [9.394, 1.642, 16.014], [9.738, 0.863, 8.639], [3.752, 6.63, 13.945], [5.798, 6.813, 6.922], [1.173, 3.206, 10.626], [4.536, 1.378, 8.746], [9.944, 0.983, 7.039], [3.575, 8.362, 7.371], [5.898, 9.488, 12.939], [6.461, 5.6, 6.093], [5.233, 7.412, 18.592], [6.073, 9.755, 6.764], [3.5, 9.256, 11.906], [9.519, 5.755, 8.658], [6.605, 8.215, 6.612], [3.15, 3.108, 7.129], [6.627, 10.364, 8.18], [1.504, 2.949, 9.058], [10.481, 7.232, 6.767], [4.634, 1.404, 23.044], [9.487, 10.006, 13.316], [1.132, 8.125, 24.433], [1.129, 9.379, 22.85], [5.174, 8.852, 16.304], [6.381, 5.541, 23.333], [6.463, 2.82, 21.028], [1.134, 6.654, 23.045], [6.38, 4.166, 24.803], [8.128, 9.381, 22.85], [9.881, 5.542, 23.333], [4.634, 2.874, 24.435], [2.884, 5.741, 12.935], [1.124, 4.048, 20.784], [3.846, 3.208, 15.994], [9.712, 2.895, 20.712], [8.131, 6.656, 23.043], [1.184, 2.678, 19.232], [2.667, 0.044, 15.795], [1.135, 4.128, 22.853], [6.139, 5.453, 21.198], [6.621, 10.486, 21.088], [4.209, 6.101, 17.323], [1.331, 9.188, 20.745], [9.999, 1.329, 19.415], [2.883, 1.726, 24.861], [2.881, 4.167, 24.811], [1.047, 0.037, 19.211], [8.003, 4.075, 20.685], [9.877, 1.727, 24.86], [2.884, 6.977, 24.861], [3.575, 10.296, 18.433], [9.43, 4.841, 13.305], [9.791, 6.354, 19.226], [6.108, 10.434, 18.05], [6.381, 9.417, 24.808], [8.132, 1.409, 23.034], [4.632, 6.656, 23.042], [2.714, 0.184, 21.186], [9.879, 0.291, 23.334], [4.613, 3.767, 20.755], [6.38, 6.975, 24.86], [9.882, 6.977, 24.859], [4.638, 9.38, 22.848], [4.629, 4.129, 22.852], [2.881, 0.291, 23.333], [4.334, 5.188, 19.244], [8.318, 0.509, 15.849], [1.131, 1.404, 23.05], [4.391, 6.772, 20.531], [4.633, 8.125, 24.433], [9.958, 0.074, 21.226], [2.882, 9.418, 24.802], [8.132, 2.875, 24.429], [2.779, 1.297, 19.526], [8.367, 0.229, 19.217], [8.132, 4.133, 22.847], [6.386, 1.724, 24.858], [8.131, 8.126, 24.434], [9.88, 4.169, 24.804], [6.384, 0.289, 23.332], [3.033, 5.394, 21.284], [7.71, 8.073, 19.327], [6.527, 1.292, 19.562], [8.373, 9.347, 20.745], [9.772, 5.372, 21.106], [1.132, 2.877, 24.437], [2.748, 7.474, 17.062], [2.882, 5.539, 23.338], [9.877, 9.418, 24.805], [2.84, 7.948, 20.416], [1.063, 5.238, 19.162], [10.097, 8.032, 20.466], [0.474, 9.336, 15.606], [6.63, 8.617, 17.824], [7.763, 8.265, 16.477], [1.055, 7.717, 16.329], [0.715, 3.839, 15.635], [7.879, 9.342, 14.478], [7.918, 5.371, 18.997], [4.673, 2.14, 19.366], [2.739, 7.963, 14.126], [9.253, 5.232, 10.73], [10.496, 7.578, 17.799], [8.603, 3.13, 15.819], [9.661, 4.868, 15.048], [2.741, 4.717, 17.143], [7.719, 2.845, 18.765], [5.001, 1.613, 16.219], [1.082, 3.764, 17.499], [2.825, 2.873, 20.99], [4.28, 10.442, 16.755], [7.652, 4.306, 17.31], [9.803, 4.691, 17.604], [0.302, 6.438, 15.232], [7.677, 7.651, 12.977], [5.75, 4.403, 17.005], [2.519, 2.315, 17.187]]}, "structure_after_r2SCAN": {"cell_angstrom": [10.5, 10.5, 30.0], "elements": "O O O O O O O O O O Si O O Si O Si O Si Si Si O O Si O Si Si O O O O O O O O O Si Si Si Si O O O O Si Si Si Si O O O O O O Si O Si Si Si O Si Si O O O Si O O O O O O O O O Hf O O Hf O O O O Hf Hf O Hf Hf O O O O O O O Hf Hf Hf O O O Hf O O O O Hf O O O O O Hf Hf O O O O Hf O O O Hf Hf O O Hf Hf O O O Hf O Hf O O Hf Hf O Hf O Hf O O O O O Ta O Ta O Dy O O O Dy O O Ta O O O Ta O Ta Ta O O O O O", "tags": "11111101011001100110110011000111111010000000110010101101010001010100000021221212222211112112111112211221111222121222221121212211222221111121221111111111111111111111111111", "positions_angstrom": [[1.616, 4.776, 10.844], [2.766, 2.95, 13.97], [8.91, 9.396, 10.716], [0.358, 0.193, 10.935], [9.975, 3.351, 10.778], [9.951, 2.513, 17.37], [4.453, 9.65, 6.901], [0.097, 1.831, 14.969], [8.537, 1.467, 6.452], [0.654, 8.547, 12.297], [3.073, 5.133, 11.419], [7.376, 3.233, 5.139], [0.946, 4.693, 7.141], [3.172, 2.528, 12.456], [5.541, 0.02, 10.632], [6.876, 3.673, 9.062], [5.668, 2.308, 6.664], [4.638, 10.367, 11.934], [2.053, 9.155, 12.845], [7.638, 4.477, 6.18], [7.315, 4.609, 10.264], [6.974, 2.078, 9.551], [7.037, 1.801, 5.924], [3.736, 7.984, 8.96], [1.138, 0.616, 14.869], [9.983, 10.14, 9.656], [4.227, 7.091, 6.553], [0.634, 2.072, 6.732], [2.06, 8.692, 7.034], [4.205, 1.285, 12.555], [3.928, 3.82, 11.844], [3.979, 5.954, 10.436], [8.033, 6.058, 15.667], [1.658, 10.623, 13.436], [3.704, 5.814, 15.218], [10.15, 5.696, 7.165], [9.981, 9.714, 11.953], [1.544, 3.213, 7.47], [5.978, 0.838, 9.311], [6.539, 0.26, 5.547], [0.088, 8.867, 8.866], [5.784, 6.479, 8.53], [7.687, 3.846, 7.678], [4.573, 2.698, 7.79], [6.068, 7.978, 12.509], [4.858, 7.068, 9.713], [0.469, 8.68, 7.284], [9.09, 5.178, 6.039], [5.751, 7.742, 10.93], [5.279, 3.87, 8.705], [4.993, 7.14, 13.408], [10.352, 9.984, 6.509], [1.872, 2.274, 11.571], [9.255, 2.124, 15.897], [9.738, 0.863, 8.639], [3.522, 6.782, 13.883], [5.798, 6.813, 6.922], [1.025, 3.239, 10.553], [4.536, 1.378, 8.746], [9.944, 0.983, 7.039], [3.575, 8.362, 7.371], [5.671, 9.589, 12.961], [6.461, 5.6, 6.093], [4.94, 8.074, 18.458], [6.073, 9.755, 6.764], [3.315, 9.39, 11.846], [9.519, 5.755, 8.658], [6.605, 8.215, 6.612], [3.15, 3.108, 7.129], [6.627, 10.364, 8.18], [1.504, 2.949, 9.058], [10.481, 7.232, 6.767], [4.368, 2.214, 22.996], [9.3, 10.198, 13.301], [0.866, 8.935, 24.386], [0.864, 10.189, 22.802], [5.08, 9.721, 16.153], [6.115, 6.351, 23.285], [6.264, 3.631, 20.922], [0.868, 7.464, 22.998], [6.114, 4.976, 24.755], [7.862, 10.191, 22.803], [9.616, 6.352, 23.285], [4.368, 3.684, 24.387], [2.729, 5.969, 12.77], [0.891, 4.786, 20.76], [3.166, 3.774, 15.656], [9.466, 3.657, 20.678], [7.865, 7.466, 22.995], [0.906, 3.381, 19.234], [2.555, 0.694, 15.674], [0.869, 4.938, 22.806], [5.843, 6.284, 21.141], [6.38, 11.329, 21.05], [4.062, 6.527, 17.288], [1.104, 9.988, 20.71], [9.729, 2.057, 19.361], [2.618, 2.536, 24.813], [2.615, 4.977, 24.764], [0.797, 0.768, 19.167], [7.825, 4.855, 20.608], [9.611, 2.537, 24.813], [2.618, 7.787, 24.813], [3.363, 11.027, 18.334], [9.51, 5.234, 13.124], [9.605, 7.201, 19.26], [5.88, 11.185, 17.996], [6.115, 10.227, 24.761], [7.866, 2.219, 22.987], [4.366, 7.466, 22.994], [2.463, 0.965, 21.129], [9.613, 1.101, 23.286], [4.382, 4.489, 20.73], [6.114, 7.785, 24.812], [9.616, 7.787, 24.811], [4.372, 10.19, 22.8], [4.363, 4.939, 22.804], [2.615, 1.101, 23.285], [4.073, 5.854, 19.216], [8.183, 0.978, 15.758], [0.865, 2.214, 23.002], [4.122, 7.501, 20.428], [4.367, 8.935, 24.385], [9.691, 0.87, 21.183], [2.616, 10.228, 24.754], [7.866, 3.685, 24.382], [2.55, 2.026, 19.392], [8.12, 0.936, 19.156], [7.866, 4.943, 22.8], [6.12, 2.534, 24.81], [7.865, 8.936, 24.386], [9.614, 4.979, 24.757], [6.118, 1.099, 23.285], [2.761, 6.171, 21.229], [7.323, 8.84, 19.384], [6.313, 2.071, 19.462], [8.083, 10.136, 20.705], [9.515, 6.172, 21.122], [0.866, 3.687, 24.39], [2.725, 7.98, 16.845], [2.617, 6.349, 23.29], [9.611, 10.228, 24.758], [2.586, 8.719, 20.378], [0.743, 5.962, 19.18], [9.832, 8.85, 20.42], [0.432, 9.841, 15.605], [6.324, 9.298, 17.766], [7.504, 8.734, 16.543], [0.995, 8.195, 16.226], [0.806, 4.342, 15.529], [7.622, 9.702, 14.451], [7.894, 6.087, 18.891], [4.446, 2.878, 19.322], [2.586, 8.157, 14.099], [9.21, 5.318, 10.694], [10.457, 8.16, 17.739], [8.558, 3.64, 15.64], [9.673, 5.291, 14.869], [2.482, 5.272, 17.301], [7.607, 3.534, 18.675], [4.641, 2.527, 16.106], [0.841, 4.342, 17.491], [2.588, 3.626, 20.913], [4.134, 11.265, 16.677], [7.641, 5.001, 17.169], [9.693, 5.252, 17.371], [0.198, 6.92, 15.143], [7.51, 7.882, 13.138], [5.816, 5.354, 17.066], [2.203, 2.845, 17.21]]}, "notes_on_the_results": {"known_limit": "Where our DFT code holds a lanthanide's 4f shell in the core, it uses pslibrary's PAW files with an added f projector. That projector was set by agreement with VASP, so a repeat in VASP isn't wholly independent. "}, "run_times": ["melt and quench of 2 cells with the learned potential PET-MAD, 64 runs (170 atoms): 2,599 to 6,915 s each on 4 vCPUs (AMD EPYC, Intel Xeon).", "r²SCAN relaxation in our DFT code, 128 runs (170 atoms): 125 to 1,267 s each on 16 vCPUs (AMD EPYC, Intel Xeon).", "HSE06 single point in our DFT code, 4 runs (170 atoms): 543 to 1,200 s each on 16 vCPUs (AMD EPYC, Intel Xeon)."]}